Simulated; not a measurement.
{"formula": "Ni2VSn", "space_group": "C2/m", "property": "relaxed structure and ground state", "method": {"name": "r²SCAN0", "program": "dft", "in_general": "The crystal is relaxed with density functional theory in a plane-wave PAW code, using r²SCAN0, a hybrid of r²SCAN with a quarter of exact exchange, with spin. DFT starts from a learned potential's guess (PET-MAD or PET-OMat) where that lies near the starting structure, and from the starting structure too where the guess goes far. A few collinear magnetic orders are tried wherever a moment survives, and the relaxation keeps the starting symmetry unless such an order lowers it. All this is at 0 K, for perfectly ordered crystals, without zero-point energy, spin–orbit coupling, a Hubbard U or long-range dispersion forces. Here r²SCAN relaxes each crystal first and searches its magnetic orders. r²SCAN0 then relaxes it again on a coarser k-mesh, and its energy is corrected to the usual mesh by the change that r²SCAN shows between the two. In HSE06, where we tested it, that leaves an error of about 2 meV per atom in an insulator, and up to 20 in a metal. Where both functionals give a crystal no moments and a gap of over 0.15 eV, and r²SCAN shows that the coarser mesh displaces its structure, that is corrected in the same way.", "caveats": ["Elemental Ni's magnetic order and energy are in doubt, since its d orbitals have several states. In our tests in HSE06, a ferromagnet of lower symmetry lay 0.05 eV per atom below the cubic one that was compared.", "In a magnetic alloy or element, r²SCAN0 has several states of the d orbitals, and one of lower symmetry may lie below this one. In our tests in HSE06 one did in four of eight such metals, by 0.04 to 0.21 eV per atom. Opposed spins can themselves lower the symmetry and reach such a state, so the difference between the two orders may be off by as much."]}, "notes": ["In a magnetic alloy or element, r²SCAN0 has several states of the d orbitals, and one of lower symmetry may lie below this one. In our tests in HSE06 one did in four of eight such metals, by 0.04 to 0.21 eV per atom. Opposed spins can themselves lower the symmetry and reach such a state, so the difference between the two orders may be off by as much.", "r²SCAN0 began from r²SCAN's result, and ran on a coarser k-mesh. Its energy is corrected to the usual mesh by the change that r²SCAN shows between the two, which in a metal leaves it uncertain by 5 to 20 meV per atom.", "Elemental Ni's magnetic order and energy are in doubt, since its d orbitals have several states. In our tests in HSE06, a ferromagnet of lower symmetry lay 0.05 eV per atom below the cubic one that was compared."], "values": {"volume_Å3_per_atom": 13.67, "density_g_per_cm3": 8.72, "formation_energy_eV_per_atom": -0.271, "band_gap_eV": 0.0, "magnetic_order": "antiferromagnetic", "net_spin_moment_μB_per_formula_unit": 0.0, "largest_atomic_spin_moment_μB": 2.14}, "structure": {"cell": {"a": 7.543, "b": 4.167, "c": 7.548, "beta": 112.83}, "sites": [["Ni", "4i", 0.126, 0, 0.374], ["Ni", "4i", 0.3734, 0, 0.1248], ["V", "4i", 0.2521, 0, 0.7509], ["Sn", "2a", 0, 0, 0], ["Sn", "2d", 0, 0.5, 0.5]], "relaxed_in": "r²SCAN0", "starting_structure": "a measured one from the Crystallography Open Database", "before_relaxation": {"space_group": "Fm-3m", "cell": {"a": 6.035}, "sites": [["Ni", "8c", 0.25, 0.25, 0.25], ["V", "4a", 0, 0, 0], ["Sn", "4b", 0.5, 0.5, 0.5]]}}, "measured": ["Measured at an unlisted temperature, in space group Fm-3m: a = 6.035 Å (Dopovidi Akademii Nauk Ukrains'koi RSR, page 1606, 1963; COD 1522212). The relaxed volume is 0.5% smaller. The relaxed crystal is less symmetric than the measured one: its cell's shape differs by strains of up to 4.2%, and its atoms are displaced by up to 0.01 Å. The measured crystal has half as many atoms in its primitive cell."], "notes_on_the_results": {"notes": ["Relaxed Ni₂VSn: space group C2/m, which is within 0.1 Å of space group I4/mmm, 8 atoms in the primitive cell, 13.67 Å³ per atom, 8.72 g/cm³", "The crystal began in space group Fm-3m with 4 atoms in the primitive cell, and lost some of that symmetry.", "Neighbours: Ni1 has 4 V (2 at 2.60 and 2 at 2.63 Å), 4 Sn (1 at 2.60, 1 at 2.61 and 2 at 2.62 Å) and 4 Ni at 2.95 Å. Ni2 has 4 Sn (1 at 2.60 and 3 at 2.61 Å), 4 V at 2.61 Å and 4 Ni (2 at 2.94 and 2 at 2.95 Å). V has 8 Ni (2 at 2.60, 4 at 2.61 and 2 at 2.63 Å) and 6 Sn at 2.94 to 3.15 Å. Sn1 has 8 Ni (2 at 2.60 and 6 at 2.61 Å) and 6 V (4 at 2.94 and 2 at 3.15 Å). Sn2 has 8 Ni (2 at 2.60, 2 at 2.61 and 4 at 2.62 Å) and 6 V (4 at 2.96 and 2 at 3.14 Å).", "Formation energy: −0.271 eV per atom, from fcc Ni (space group Fm-3m, antiferromagnetic in the lowest state that our search found in r²SCAN0, unlike the real metal), bcc V (space group Im-3m, ferromagnetic in the lowest state that our search found in r²SCAN0, unlike the real metal) and grey Sn (space group Fd-3m).", "Magnetism: antiferromagnetic, with no net moment. Spins are parallel out to 4.17 Å, and opposed in all of the V–V pairs at 4.20 Å and in 3/4 at 4.31 Å. The moments within atomic spheres, whose radii are about 0.4 of each atom's shortest bond and so grow with it, are V ±2.14, Sn1 ±0.05 μB. r²SCAN searched the magnetic orders from eight collinear starts, and its best with opposed spins was then relaxed in r²SCAN0, as were parallel spins. In r²SCAN0 it lies 238 meV per V below them, give or take 80 on these k-meshes. In r²SCAN itself, the best order with opposed spins lies 52 meV per V below parallel spins.", "r²SCAN had relaxed the crystal to 13.62 Å³ per atom.", "Band gap (r²SCAN0): none, so it is a metal."]}, "run_times": {"this_calculation": ["r²SCAN single point, 10 runs: from 4 s (4 atoms, 8×8×8 k-mesh, light settings) to 28 s (16 atoms, 128 k-points, spin-polarised, light settings) on 4 vCPUs (AMD EPYC), summing to 2.1 min.", "r²SCAN single point, 6 runs (spin-polarised): from 10 s (16 atoms, 128 k-points) to 65 s (16 atoms, 1,024 k-points) on 16 vCPUs, summing to 2.4 min.", "r²SCAN relaxation (4 atoms, 9×9×9 k-mesh, spin-polarised, 4 steps): 9 s on 4 vCPUs (AMD EPYC).", "r²SCAN relaxation, 3 runs (spin-polarised): from 11 s (4 atoms, 16×16×16 k-mesh, 4 steps) to 46 s (16 atoms, 200 k-points, 7 steps) on 16 vCPUs, summing to 68 s.", "r²SCAN0 single point, 2 runs (16 atoms, 128 k-points, spin-polarised): 24 to 33 min each on 32 vCPUs.", "r²SCAN0 single point, 2 runs (4 atoms, 8×8×8 k-mesh, spin-polarised): 1.8 to 2.7 min each on 16 vCPUs.", "r²SCAN0 relaxation (16 atoms, 128 k-points, spin-polarised, 6 steps): 57 min on 32 vCPUs (Intel Xeon).", "r²SCAN0 relaxation (4 atoms, 8×8×8 k-mesh, spin-polarised, 3 steps): 8.2 min on 16 vCPUs (Intel Xeon).", "Together these used 65 vCPU-hours."]}}